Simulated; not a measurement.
{"formula": "ErCuS2", "space_group": "Pnma", "property": "relaxed structure and formation energy", "method": {"name": "r²SCAN", "program": "our DFT code", "known_error": "On compounds of trivalent lanthanides with 4f in the core in our tests, it missed measured volumes by 1.5% and five formation enthalpies by 0.1 eV per atom on average. Its competing phases and elements may have used one too. Put on one zero, their energies agreed within 0.13 meV per atom in nine of ten, but about one magnetic run in fifty ended in another state."}, "notes": ["A learned potential took the relaxation's first steps, and DFT finished it. No distortion of lower symmetry was looked for, except any that an order of spins or orbitals brings, so the crystal may be unstable against one.", "The hull is built from a list of measured and predicted phases of these elements, in the same method. Most of those were relaxed by a learned potential and then loosely by DFT, which in a few left the potential's cell as it was.", "A label such as S1 counts that element's sites, in the structure's order.", "Er is calculated as trivalent, with its 4f electrons held in the core, so their moment and levels are left out. Its PAW file is pslibrary's, regenerated with an added f projector that was set by agreement with VASP.", "Holding 4f in the core leaves false steps in formation energy from one lanthanide to the next. The energy above the hull mostly cancels these steps. A frozen 4f shell overstates the lanthanides' contraction. In our r²SCAN tests against measured cells, insulators' volumes were typically 2% too large with Pr or Nd and 1 to 2% too small with Dy to Tm, against 0.5% too large with Y, La or Lu.", "r²SCAN puts Cu's and Ag's filled d levels too high, so such a compound's gap is typically 0.6 to 1.1 eV too narrow, and can close."], "structure": {"cell": {"a": 13.278, "b": 3.911, "c": 6.214}, "sites": [["Er", "4c", 0.1341, 0.25, 0.0003], ["Cu", "4c", 0.4556, 0.25, 0.1215], ["S", "4c", 0.2956, 0.25, 0.2595], ["S", "4c", 0.4603, 0.25, 0.744]], "relaxed_in": "r²SCAN", "before_relaxation": {"source": "a measured one from the Crystallography Open Database", "space_group": "Pnma", "cell": {"a": 13.312, "b": 3.952, "c": 6.26}, "sites": [["Er", "4c", 0.1347, 0.25, 0.0063], ["Cu", "4c", 0.4466, 0.25, 0.1099], ["S", "4c", 0.2921, 0.25, 0.2713], ["S", "4c", 0.4617, 0.25, 0.7393]]}}, "values": {"formation_energy_eV_per_atom": -1.609, "energy_above_hull_meV_per_atom": 0, "band_gap_eV": 1.91, "gap_is_direct": false, "least_direct_gap_eV": 1.99, "density_g_per_cm3": 6.07, "volume_Å3_per_atom": 20.17, "magnetic_order_without_4f_moments": "none", "dimensions_of_bonding": 3, "is_polar": false, "nearest_neighbours_Å": {"Cu–S": 2.29, "Er–S": 2.63}, "neighbours": {"Er": "6 S at 2.63 to 2.77 Å and 3 Cu (2 at 3.28 and 1 at 3.34 Å) [ErS₆ octahedron, angles 86 to 96°]", "Cu": "4 S (1 at 2.29, 1 at 2.35 and 2 at 2.40 Å), 2 Cu at 2.74 Å and 3 Er (2 at 3.28 and 1 at 3.34 Å) [CuS₄ tetrahedron, angles 108 to 114°]", "S1": "1 Cu at 2.29 Å and 3 Er (2 at 2.63 and 1 at 2.68 Å)", "S2": "3 Cu (1 at 2.35 and 2 at 2.40 Å) and 3 Er (1 at 2.76 and 2 at 2.77 Å)"}, "shortest_distances_of_other_pairs_Å": {"Er–Er": 3.91}, "lowest_mixture_of_other_formulas": [{"formula": "ErCu3S3", "space_group": "R-3", "share_of_atoms": 0.583, "formation_energy_eV_per_atom": -1.017, "structure_is_from": "the Materials Project"}, {"formula": "Er2S3", "space_group": "Ia-3", "share_of_atoms": 0.417, "formation_energy_eV_per_atom": -2.407, "structure_is_by_analogy": true}], "energy_above_that_mixture_meV_per_atom": -13}, "measured": ["Measured at an unlisted temperature: a = 13.312 Å, b = 3.952 Å and c = 6.260 Å (Zeitschrift für Naturforschung B 62, 15, 2007; COD 7221518). The relaxed volume is 2.0% smaller. In the measured cell, the relaxed fractional coordinates put every atom within 0.14 Å of its measured place.", "Measured on CuErS2 (orthorhombic CuErS2 type, P212121): density 6 g/cm³ (X-ray density).", "Measured: volume 20.58 Å³/atom (diffraction)."], "notes_on_the_results": {"notes": ["Through its 6 S, Er shares edges with 4 Er and 3 Cu, and corners with 4 Er (Er–S–Er 129°) and 6 Cu. Through its 4 S, Cu shares edges with 3 Er and 2 Cu, and corners with 6 Er and 2 Cu (Cu–S–Cu 109°).", "The formation energy is relative to hcp Er (taken without spin, though weak 5d moments would lower that metal by about 20 meV per atom in r²SCAN with 4f frozen), fcc Cu and orthorhombic S₈.", "The Er₂S₃ in the mixture lies 11 meV per atom below a measured form, which is in space group P2_1/m (COD 1526828).", "Another structure of this formula, one built by analogy with a form of LuCuS₂, in space group P3m1, is level with the crystal, and its volume is about 2% smaller.", "The relaxed crystal is itself among the listed phases, one from the Materials Project, and the Materials Project or the COD lists a sample in its space group.", "No moments survive from a start with parallel spins.", "The band gap is indirect, from Γ to a point near k = (0, 0, 0.3). The least direct gap lies at Γ. Here k is in the reciprocal axes of the conventional cell."]}, "run_times": {"relaxation_and_ground_state": ["Our DFT code, r²SCAN single point, 2 runs (16 atoms): 17 s (30 k-points, spin-polarised) and 22 s (112 k-points) on 4 vCPUs (AMD EPYC).", "Our DFT code, r²SCAN relaxation (16 atoms, 30 k-points, 5 steps): 13 s on 4 vCPUs (AMD EPYC).", "Our DFT code, r²SCAN single point with band energies (16 atoms, 30 k-points, bands at 57 k-points): 8 s on 16 vCPUs (AMD EPYC).", "Our DFT code, r²SCAN single point with band energies (16 atoms, 30 k-points, bands at 17 k-points): 13 s on 4 vCPUs (AMD EPYC).", "Together these used 6.5 vCPU-minutes."]}}